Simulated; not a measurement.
{"formula": "Ca2Bi2Se5", "space_group": "P-3m1", "property": "point defect", "of": {"defect": "Ni on Ca's site"}, "method": {"name": "r²SCAN+rVV10 supercell at one k-point, searched from several starting structures in PBEsol, corrected for its size, and set against HSE06's band edges", "program": "VASP 6.6.1, with our DFT code for the band edges and the permittivity, and pydefect 0.10.1 for the correction", "known_error": "Twenty-nine levels of Ti to Cu, nearly all in tetrahedral semiconductors, were 0.2 eV from measured ones on average, but both in gaps of over 3.5 eV were 0.8 too high; formation energies were 0.5 eV off for Schottky and Frenkel pairs, nearly all in halides, and a like calculation of neutral oxygen vacancies was 0.8 eV off."}, "notes": ["Charges from +2 to −2 were calculated, in a supercell of 63 atoms whose images lie 11.0 Å apart. There, at one mean-value k-point, away from Γ, VASP relaxed 27 defect structures with PBEsol, and then, with r²SCAN+rVV10, the best at each charge that the defect held. A relaxation stops, often at its first step in the second functional, once it is predicted to gain under 4 meV more in the first or 8 meV in the second, and that gain is counted. One that runs out of steps may have up to 50 meV left. The size correction (after Kumagai and Oba) uses a static permittivity of 12 to 37 by axis.", "The remaining notes are on the crystal's structure and ground state.", "The ground state's two gaps alone don't show whether spin–orbit coupling has inverted the bands.", "Without spin–orbit coupling, the gap in r²SCAN+rVV10 of a compound of Pb, Bi or Po can be far wider than the real one, as it is in PbTe and Bi₂Te₃.", "With spin–orbit coupling a gap in r²SCAN+rVV10 is usually too narrow, unless the bands are inverted, so it needn't be nearer the real one than the gap without."], "caution": "Some of these results are doubtful; see the notes after them.", "structure": {"cell": {"a": 4.163, "c": 16.638}, "sites": [["Ca", "2d", "1/3", "2/3", 0.1027], ["Bi", "2c", 0, 0, 0.3227], ["Se", "1a", 0, 0, 0], ["Se", "2d", "1/3", "2/3", 0.4147], ["Se", "2d", "1/3", "2/3", 0.7955]], "relaxed_in": "r²SCAN+rVV10", "starting_structure": "a calculated one, made by putting other elements into a structure from the Materials Project or the Crystallography Open Database and relaxing it with the learned potential PET-OMat"}, "values": {"stable_charges": null, "transition_levels": null, "formation_energy_with_fermi_level_at_valence_band_top_eV": null, "formation_energy_with_fermi_level_in_mid_gap_eV": null}, "ground_state": {"method": "r²SCAN+rVV10", "program": "our DFT code", "energy_above_hull_meV_per_atom": 15, "magnetic_order": "none"}, "notes_on_the_results": {"notes": ["The band edges are HSE06's, by our DFT code, 1.4 eV apart. Aligned by the mean electrostatic potential, HSE06's valence-band top lies 0.20 eV below r²SCAN+rVV10's, and its conduction-band bottom 0.05 eV above r²SCAN+rVV10's, whose gap is 1.19 eV with the supercell's settings. These values leave out spin–orbit coupling, which narrows the ground state's gap by 0.69 eV. Unless it is said below, a deep level stays put while those edges move, so its depth changes by that edge's shift.", "The defect's levels aren't settled, since at a charge of −2 a run didn't finish or didn't settle.", "The study goes on without counting those runs of the defect, so none of the numbers below is settled. As the Fermi level rises through the gap, the defect's charge goes from 0 to −2. (0/−2) lies 1.11 eV above the valence-band top and 0.33 eV below the conduction-band bottom. It takes more than one electron at once (negative U), and there the charge −1 lies 0.12 eV higher.", "At a charge of 0, with two unpaired electrons and 81% of the atoms' spin on one Ni, it has 6 Se at 2.61 to 2.84 Å, where Ca had 6 Se at 2.94 Å. At a charge of −2, it has 3 Se at 2.32 to 2.38 Å and 1 Bi at 2.48 Å, where Ca had 6 Se at 2.94 Å (of which 4 Se are now 3.47 to 5.44 Å away), and lies 2.9 Å off the site.", "Formation energy, not settled: 0.97 eV with the Fermi level in mid-gap (0.97 eV at the valence-band top and 0.32 eV at the conduction-band bottom), under the conditions of growth that favour the defect most, with chemical potentials, counted from the elements at 0 K, of −0.24 eV for Ni and −4.19 eV for Ca, in equilibrium with solid CaSe from the Materials Project and solid NiSe from the Materials Project. These energies put the crystal 15 meV per atom above its competing phases of other formulas, which is within the functional's error, so it is taken as level with them, which narrows the chemical potentials' range or fixes them.", "At a charge of −2 the defect can capture a hole from the valence-band top, which frees 1.00 eV. Its luminescence isn't settled, since its levels aren't, so these numbers are only for information. The atoms then move, by 2.7 amu^½ Å in mass-weighted distance, and give 0.26 eV to phonons, so the emission peaks at 0.73 eV. Of that relaxation, 0.09 eV is the correction for the cell's size, mostly for the ions' polarisation beyond it. The motion and its forces are only those within the cell. By the forces that set off that motion, the phonons' mean energy is 21 meV, and so the Huang–Rhys factor is 13. That makes the band 0.17 eV wide at half its height in the cold, and 0.28 eV at 300 K. The two states' parabolas cross 0.51 eV up, which is the classical barrier to capture without light. Any error in HSE06's gap passes into these energies. This capture is at the level (−1/−2), 1.00 eV above the valence-band top and 0.44 eV below the conduction-band bottom. That isn't among the levels above, since the state at a charge of −1 misses being stable by 0.12 eV where it comes nearest. In that state, with one unpaired electron and 81% of the atoms' spin on one Ni, it has 3 Se at 2.32 to 2.42 Å and 1 Bi at 2.59 Å, where Ca had 6 Se at 2.94 Å (of which 4 Se are now 3.40 to 5.31 Å away), and lies 2.8 Å off the site.", "At a charge of −2 at least one starting structure didn't settle, or rearranged the whole cell, and is left out. Where Ni has a partly filled d or f shell, its levels are less sure, since r²SCAN misplaces such a shell. At a charge of +2 a state with two unpaired electrons lay lowest in PBEsol, but had some of its charge in a band. So the one that was kept, with no unpaired electrons, may be an excited state, and that charge more stable than it seems.", "At a charge of −2 it has moved so far that it is really an interstitial beside a vacancy. An electron that might trap itself beside it wasn't sought. Only the nearest neighbours are listed, so longer bonds may be left out."]}, "run_times": {"this_property": ["Our DFT code, r²SCAN single point, 2 runs (9 atoms): 6 s (36 k-points) and 13 s (225 k-points) on 4 vCPUs (AMD EPYC).", "Our DFT code, r²SCAN single point with band energies, 2 runs (9 atoms, 36 k-points): 7 s (bands at 5 k-points) and 18 s (bands at 59 k-points) on 4 vCPUs (AMD EPYC).", "Our DFT code, HSE06 single point (9 atoms, 98 k-points): 47 s on 16 vCPUs (AMD EPYC).", "Our DFT code, r²SCAN single point with band energies (9 atoms, 98 k-points, bands at 4 k-points): 9 s on 4 vCPUs (AMD EPYC).", "Our DFT code, r²SCAN DFPT Γ-point phonons, permittivity and Born charges with their ground state (9 atoms, 144 k-points, further k-points of its own for the field's response): 55 s on 16 vCPUs (AMD EPYC).", "pydefect, finite-size charge corrections, 27 runs: 2 to 4 s each on 4 vCPUs (AMD EPYC), summing to 78 s.", "Its runs, timed or not, include those on the perfect crystal, and any on an element, but not those behind its hull of competing phases."]}}